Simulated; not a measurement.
{"formula": "Ag2RuF6", "space_group": "C2/m", "property": "band gap and magnetic moments under pressure", "method": {"name": "r²SCAN, from cells of slightly less and more volume with the shape and atoms relaxed, at 0 K", "program": "dft", "known_error": "In our tests of r²SCAN on nine mostly stiff crystals without moments, the gap's dE/d ln V was on average 1.0 eV from the measured one and its dE/dP 7 meV per GPa, though a soft crystal's error per GPa can be many times that, and those tests say nothing of a magnet's slopes."}, "notes": ["The remaining notes are on the crystal's structure and ground state.", "r²SCAN can choose the wrong magnetic order, or give one to a crystal that really has none."], "caution": "Some of these results are doubtful; see the notes after them.", "structure": {"cell": {"a": 5.8, "b": 9.318, "c": 4.917, "beta": 94.96}, "sites": [["Ag", "4g", 0, 0.3472, 0], ["Ru", "2c", 0, 0, 0.5], ["F", "4i", 0.2637, 0, 0.2989], ["F", "8j", 0.1436, 0.1479, 0.7407]], "relaxed_in": "r²SCAN", "starting_structure": "a calculated one, made by putting other elements into a structure from the Materials Project or the Crystallography Open Database and relaxing it with the learned potential PET-OMat"}, "values": {"gap_slope_with_pressure_meV_per_GPa": null, "gap_slope_with_log_volume_eV": null, "least_direct_gap_slope_with_log_volume_eV": null, "log_moment_slope_with_log_volume": null, "hydrostatic_bulk_modulus_GPa": null}, "ground_state": {"method": "r²SCAN", "program": "dft", "energy_above_hull_meV_per_atom": 0, "band_gap_eV": 0.65, "magnetic_order": "antiferromagnetic", "kind_of_order_is_decided_in_this_method": false}, "notes_on_the_results": {"notes": ["Under pressure the cell has a strain that costs next to nothing, so no slope is given.", "Its elastic constants didn't settle whether the structure is mechanically stable, and these results are for it with its symmetry kept.", "The remaining notes are on the crystal's structure and ground state.", "The magnetic order is undecided, since the lowest states are too close to rank with confidence.", "The gap depends on the order: in r²SCAN and on the same k-points, another state, with a net moment of 2.0 μB per formula unit, has a gap that is 0.12 eV narrower.", "Without a U, the gap in r²SCAN of a compound with moments on an open d shell can be several times too narrow.", "The ground state leaves out spin–orbit coupling, which is strong on Ru, and can change or remove the moments, and with them the order and any gap."]}, "run_times": {"this_property": ["r²SCAN relaxation in a fixed cell, 7 runs (18 atoms, 160 k-points, spin-polarised): from 37 s (2 steps) to 1.9 min (10 steps) on 16 vCPUs (AMD EPYC), summing to 9.2 min."]}}